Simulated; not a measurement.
{"formula": "Mn3B", "space_group": "I-4", "property": "magnetic moments under pressure", "method": {"name": "r²SCAN, from cells of slightly less and more volume with the shape and atoms relaxed, at 0 K", "program": "dft", "known_error": "In our tests of r²SCAN on three strongly magnetic metals, the net moment's fall with pressure was within 12% of the measured one in two of them, but three times too small in YFe₂, and in 29 crystals whose d ln m/d ln V was 1 or more, another meta-GGA found no magnetic order in half, and typically differed by a factor of two in the rest."}, "notes": ["r²SCAN can give V, Cr or Mn moments that are too large, or that the real metal lacks, and may then make it far too soft. In one test, on ten metals in which a third or more of the atoms were of those elements and had at least 1 μB, three bulk moduli were 24 to 43% below the measured ones, and the rest within 18%.", "The remaining notes are on the crystal's structure and ground state.", "A non-collinear magnetic order, of which none was calculated, may be lower.", "r²SCAN can give a metal moments that are too large, or that the real one lacks, and can choose the wrong order."], "caution": "The crystal's structure or ground state is in some doubt; see the notes after the results.", "values": {"log_moment_slope_with_log_volume": 2.08, "hydrostatic_bulk_modulus_GPa": 131}, "structure": {"cell": {"a": 8.713, "c": 4.301}, "sites": [["Mn", "8g", 0.0207, 0.1409, 0.2365], ["Mn", "8g", 0.0843, 0.6034, 1.0056], ["Mn", "8g", 0.1801, 0.7188, 0.5153], ["B", "8g", 0.0372, 0.2072, 0.7371]], "relaxed_in": "r²SCAN", "starting_structure": "a guess, made by putting other elements into another crystal's structure, and relaxing or resizing it with learned potentials"}, "ground_state": {"method": "r²SCAN", "program": "dft", "energy_above_hull_meV_per_atom": 88, "magnetic_order": "antiferromagnetic", "kind_of_order_is_decided_in_this_method": false}, "notes_on_the_results": {"notes": ["With 2% less and more volume (steps of 0.02 in ln V), and the shape and atoms relaxed, in the same magnetic order, the pressure changes by +2.75 and −2.48 GPa, which is a bulk modulus of 131 GPa. Each 1% of volume changes a by 0.32% and c by 0.36%.", "The integral of the spin density's size, which is 1.94 μB per atom, changes by −4.24% when squeezed and by +4.08% when stretched, so d ln m/d ln V is 2.08.", "The remaining notes are on the crystal's structure and ground state.", "Another structure of this formula, one built by analogy with a form of Tc₃B, in space group Cmcm, lies 70 meV per atom below the crystal.", "The magnetic order is undecided, since the lowest states are too close to rank with confidence.", "In its magnetic order, a distortion strains the crystal by up to 0.6% and shifts atoms by up to 0.05 Å, which is averaged out in the structure that is given."]}, "run_times": {"this_property": ["r²SCAN relaxation in a fixed cell, 7 runs (16 atoms, 576 k-points, spin-polarised): from 2.8 min (2 steps) to 8.7 min (6 steps) on 16 vCPUs (AMD EPYC), summing to 42 min."]}}